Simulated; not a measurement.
{"formula": "Rb2KSbF6", "space_group": "R3", "property": "effective masses", "method": {"name": "r²SCAN without spin–orbit coupling or phonons, as the bare bands' conductivity masses, averaged over each edge's carriers at 300 K", "program": "The DFT code and BoltzTraP2 26.3.1", "known_error": "We have no test on bands as narrow as its holes', whose masses depend strongly on the functional, and whose real carriers often hop as small polarons, while in our tests the electrons' masses of 12 semiconductors were 8% off HSE06's."}, "notes": ["A carrier's mass is the harmonic mean over directions.", "The distance to the next band is the least at one k-point, among the states within 0.1 eV of the edge.", "Spin–orbit coupling on its heavy atoms can change the masses markedly.", "Coordinates of k are in the reciprocal axes of the conventional cell.", "The remaining notes are on the crystal's structure and ground state.", "The gap of a halide in r²SCAN is typically 25 to 35% too narrow, by our tests."], "caution": "Some of these results are doubtful; see the notes after them.", "values": {"electron_mass_mₑ": 2.5, "electron_masses_by_direction_mₑ": {"in the ab plane": 3.4, "along c": 1.7}, "electron_density_of_states_mass_mₑ": 7.2, "effective_density_of_conduction_states_at_300_K_per_cm3": 4.9e+20, "conduction_bottom_at": "zone-boundary point k = (0.5, 0, 0.5)", "distance_to_the_next_conduction_band_eV": 0.49, "hole_mass_mₑ": 13, "hole_masses_by_direction_mₑ": {"in the ab plane": 14, "along c": 12}, "hole_density_of_states_mass_mₑ": 25, "effective_density_of_valence_states_at_300_K_per_cm3": 3.1e+21, "valence_top_at": "near k = (0.43, −0.19, 1.48)", "distance_to_the_next_valence_band_eV": 2.29}, "structure": {"cell": {"a": 6.723, "c": 15.042}, "sites": [["Rb", "3a", 0, 0, 0], ["Rb", "3a", 0, 0, 0.4954], ["K", "3a", 0, 0, 0.2451], ["Sb", "3a", 0, 0, 0.7498], ["F", "9b", 0.0789, 0.3583, 0.7976], ["F", "9b", 0.1368, 0.7266, 0.3273]], "relaxed_in": "r²SCAN", "starting_structure": "a calculated one from the Alexandria database"}, "ground_state": {"method": "r²SCAN", "program": "dft", "energy_above_hull_meV_per_atom": 53, "magnetic_order": "none"}, "notes_on_the_results": {"notes": ["HSE06 puts the conduction bottom at zone-boundary point k = (0, 0, 1.5), so the electrons' masses may differ from these."]}, "run_times": {"this_property": ["r²SCAN single point with band energies, 2 runs (10 atoms, 4×4×4 k-mesh): 7 s (bands at 1 k-point) and 13 s (bands at 60 k-points) on 4 vCPUs (Intel Xeon).", "r²SCAN single point with band energies, 4 runs (10 atoms, 4×4×4 k-mesh): from 11 s (bands at 297 k-points) to 27 s (bands at 320 k-points) on 16 vCPUs (Intel Xeon), summing to 74 s.", "BoltzTraP2, band interpolation and Boltzmann transport (10 atoms, 3 bands, 579 irreducible k-points): 5 s on 4 vCPUs (Intel Xeon).", "Together these used 21 vCPU-minutes."]}}